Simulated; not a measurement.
{"material": "P4/mbm Hf₃Si₂(100) on Fd-3m YPt₂(110)", "family": "joints between two conductors", "design": {"substrate": "YPt2", "film": "Hf3Si2", "fit": 1}, "method": "One abrupt interface between two stoichiometric slabs in vacuum, at 0 K, with the film strained to the substrate. Indices are on the axes of each space group's standard setting. Each crystal was relaxed beforehand in r²SCAN+rVV10 in VASP. The learned potential PET-MAD ranked its faces and endings, and with D3 chose the arrangement, and but for magnetic metals and some other magnets set the film's thinning and inner displacements and each slab's far face, which DFT holds as they are. r²SCAN+rVV10 in our DFT code (PAW, 480 eV, dipole correction) relaxed up to 6 Å on each side of the interface, and the same atoms of each slab alone, for up to three pairs of endings. The values are those of the pair with the highest work of separation less the cost of its two cuts, which is the potential's less what the bare slabs gain in DFT.", "check_against_measurements": {"summary": "The works were compared with published values for 30 pairs. The 6 pairs of solid elements, whose values rest on estimated surface energies, were 0.27 J/m² off (root mean square), but the 24 of a metal on a carbide, nitride or boride, mostly measured as liquid drops and then raised by 28% (the median by which the solid metals' calculated surface energies exceed their liquids' measured surface tensions), were 1.3 J/m² too high on average, and their differences hardly beat predicting none (1.15 against 1.26 J/m²). The work functions of 41 faces, nearly all of elements, were 0.31 eV off, and 0.11 eV too low on average. Works between other compounds, and the distance, are unchecked. About a fifth of the library was added after this comparison: most of its magnets, ordered alloys and semimetals, every crystal of over 24 atoms, and those with Pr, Nd or a noble gas.", "properties": {"work of separation": {"bar": "missed, with an error in a change of 1.18 J/m², against a bar of 0.45 and 1.44 for predicting no change", "least_change_taken_as_resolved": "1.45 J/m²"}, "contact potential": {"bar": "missed, with an error in a change of 0.41 eV, against a bar of 0.30 and 0.82 for predicting no change", "least_change_taken_as_resolved": "0.45 eV"}}}, "warnings": ["Nothing tests how far the two crystals would react in time, or whether this interface could be grown. Other faces, endings or oxygen contents can give very different values."], "caution": "Some of these results are doubtful; see the notes after them.", "substrate": {"formula": "YPt2", "space_group": "Fd-3m", "lattice_lengths_A": [7.633, 7.633, 7.633], "face": "(110)", "cells_in_the_ending": 1, "outer_planes_before_relaxing": "Pt₂, Y₂Pt₂ at 1.3 Å, Pt₂ at 2.7 Å", "on_the_relaxed_bare_face": "each element's outermost atom lies at a depth of 0.0 Å for Pt and 1.0 Å for Y", "bare_work_function_eV": 4.42}, "film": {"formula": "Hf3Si2", "space_group": "P4/mbm", "lattice_lengths_A": [6.986, 6.986, 3.644], "face": "(100)", "cells_in_the_ending": 1, "outer_planes_before_relaxing": "Hf, Si at 0.9 Å, Hf at 1.2 Å, Hf at 2.3 Å", "on_the_relaxed_bare_face": "each element's outermost atom lies at a depth of 0.0 Å for Hf and 0.7 Å for Si", "note": "The lattice lengths are the unstrained crystal's, and the bare levels the strained film's.", "bare_work_function_eV": 3.45}, "fit": "5 cells of Hf₃Si₂(100) on 3 of YPt₂(110), with [01-1] along [001], in 123.6 Å² and 190 atoms; the film is strained by +0.9% and −3.8% in the plane and +1.0% along its normal", "values": {"work_of_separation_J_per_m2": 3.98, "shortest_distance_across_A": 2.37, "contact_potential_eV": -0.97}, "standard_errors": {}, "definitions": {"work_of_separation_J_per_m2": "The energy to part the interface into two relaxed slabs, with the film still strained.", "shortest_distance_across_A": "The shortest distance between an atom of the substrate and one of the film.", "contact_potential_eV": "The film's work function less the substrate's, on the bare faces that join."}, "search": ["the learned potential PET-MAD, with D3's dispersion, relaxed 96 placings of 9 pairs of endings, and has a work of separation of 4.21 J/m² for this one", "YPt₂ ends, before relaxing and in one cell of its face, in Pt₂, Y₂Pt₂ at 1.3 Å, Pt₂ at 2.7 Å", "Hf₃Si₂ ends, before relaxing and in one cell of its face, in Hf, Si at 0.9 Å, Hf at 1.2 Å, Hf at 2.3 Å"], "other_endings": ["in the same DFT with YPt₂ ending in Pt, Y₂Pt₂ at 1.3 Å, Pt₂ at 2.7 Å (the cut goes through a plane of Pt₂, and leaves it partly filled, with Pt), which ranks 0.37 J/m² behind: contact potential −0.64 eV and work of separation 3.55 J/m², with a bare work function of 4.09 eV for YPt₂ and Si–Pt nearest across (its joined cell's furthest atom, of Pt, moved 3.75 Å; less sure, for a rearranged joined cell and the start of a reaction or of mixing)", "in the same DFT with Hf₃Si₂ ending in Hf, Si at 0.3 Å, Hf at 1.2 Å, Si at 2.1 Å, which ranks 0.43 J/m² behind: contact potential −0.54 eV and work of separation 3.71 J/m², with a bare work function of 3.88 eV for Hf₃Si₂ and Si–Pt nearest across (its joined cell's furthest atom, of Pt, moved 1.99 Å; less sure, for a rearranged joined cell)"], "bonding": "shortest distance across 2.37 Å (Si–Pt, the film's atom first); contacts within 1.17 times their covalent radii and 0.7 Å of both atoms' shortest: Si–Pt 7.3 per nm² at 2.37–2.61 Å, Hf–Pt 21.8 per nm² at 2.47–3.37 Å, Si–Y 0.8 per nm² at 2.96 Å, Hf–Y 1.6 per nm² at 3.15–3.27 Å", "structure": {"cell_A": [[0.0, 7.633, 0.0], [-16.191, 0.0, 0.0], [0.0, 0.0, 40.32]], "symbols": "Y Y Pt Pt Pt Pt Y Y Pt Pt Pt Pt Y Y Pt Pt Pt Pt Y Y Pt Pt Pt Pt Y Y Pt Pt Pt Pt Y Y Pt Pt Pt Pt Y Y Pt Pt Pt Pt Y Y Pt Pt Pt Pt Y Y Pt Pt Pt Pt Y Y Pt Pt Pt Pt Y Y Pt Pt Pt Pt Y Y Pt Pt Pt Pt Y Y Pt Pt Pt Pt Y Y Pt Pt Pt Pt Y Y Pt Pt Pt Pt Si Hf Hf Si Hf Si Hf Hf Si Hf Si Hf Hf Si Hf Si Hf Hf Si Hf Si Hf Hf Si Hf Si Hf Hf Si Hf Si Hf Hf Si Hf Si Hf Hf Si Hf Si Hf Hf Si Hf Si Hf Hf Si Hf Si Hf Hf Si Hf Si Hf Hf Si Hf Si Hf Hf Si Hf Si Hf Hf Si Hf Si Hf Hf Si Hf Si Hf Hf Si Hf Si Hf Hf Si Hf Si Hf Hf Si Hf Si Hf Hf Si Hf Si Hf Hf Si Hf", "substrate_atoms": 90, "positions_from_the_learned_potential_A": [[-10.79, 5.87, 7.07], [-8.09, 3.68, 7.07], [-6.74, 0.95, 7.4], [-9.44, 0.96, 7.4], [-8.1, 6.4, 8.01], [-10.8, 3.14, 8.01], [-8.09, 1.9, 9.79], [-10.79, 0.01, 9.79], [-9.44, 4.76, 9.69], [-6.74, 4.78, 9.69], [-10.8, 2.85, 10.97], [-8.1, 6.69, 10.97], [-10.79, 5.72, 12.33], [-8.1, 3.82, 12.33], [-6.75, 0.95, 12.33], [-9.44, 0.95, 12.33], [-8.1, 6.68, 13.68], [-10.79, 2.86, 13.68], [-8.1, 1.95, 15.04], [-10.74, 7.5, 15.11], [-9.37, 4.71, 15.05], [-6.68, 4.79, 15.06], [-10.92, 2.78, 16.21], [-8.01, 6.66, 16.47], [-10.92, 6.2, 18.32], [-7.85, 4.01, 17.82], [-6.83, 1.1, 17.81], [-9.51, 0.97, 17.54], [-8.11, 6.75, 19.35], [-10.31, 3.35, 18.66], [-5.39, 5.87, 7.07], [-2.7, 3.68, 7.07], [-1.35, 0.95, 7.4], [-4.05, 0.96, 7.4], [-2.7, 6.4, 8.01], [-5.4, 3.14, 8.01], [-2.69, 1.9, 9.79], [-5.39, 0.01, 9.79], [-4.04, 4.76, 9.69], [-1.34, 4.78, 9.69], [-5.4, 2.85, 10.97], [-2.7, 6.69, 10.97], [-5.4, 5.72, 12.33], [-2.7, 3.82, 12.33], [-1.35, 0.95, 12.33], [-4.05, 0.95, 12.33], [-2.7, 6.68, 13.68], [-5.4, 2.86, 13.68], [-2.72, 1.82, 14.92], [-5.42, 7.58, 15.11], [-3.99, 4.74, 15.02], [-1.3, 4.84, 14.98], [-5.33, 2.76, 16.33], [-2.71, 6.62, 16.55], [-5.3, 5.76, 17.9], [-2.75, 3.53, 17.58], [-1.1, 1.22, 18.92], [-4.02, 0.76, 18.01], [-1.35, 4.36, 19.69], [-5.17, 3.03, 19.05], [-16.19, 5.87, 7.07], [-13.49, 3.68, 7.07], [-12.14, 0.95, 7.4], [-14.84, 0.96, 7.4], [-13.5, 6.4, 8.01], [-0.0, 3.14, 8.01], [-13.49, 1.9, 9.79], [-16.18, 0.01, 9.79], [-14.84, 4.76, 9.69], [-12.14, 4.78, 9.69], [-0.0, 2.85, 10.97], [-13.49, 6.69, 10.97], [0.0, 5.72, 12.33], [-13.49, 3.82, 12.33], [-12.14, 0.95, 12.33], [-14.84, 0.95, 12.33], [-13.49, 6.68, 13.68], [0.0, 2.86, 13.68], [-13.46, 1.8, 14.98], [-16.19, 0.01, 14.85], [-14.81, 4.72, 15.05], [-12.08, 4.8, 14.91], [-0.27, 2.79, 16.42], [-13.28, 6.68, 16.41], [-0.12, 5.94, 17.53], [-13.39, 3.94, 17.4], [-12.29, 1.28, 17.98], [-15.0, 0.84, 17.29], [-13.79, 6.78, 19.11], [-14.56, 2.17, 19.57], [-10.8, 5.7, 33.25], [-11.57, 0.5, 32.84], [-13.11, 5.17, 31.89], [-9.25, 1.05, 31.53], [-10.45, 6.38, 30.61], [-11.65, 4.08, 29.8], [-11.01, 1.5, 29.43], [-12.63, 6.06, 28.34], [-10.04, 7.13, 28.0], [-12.06, 3.32, 27.13], [-10.86, 5.62, 26.27], [-11.51, 0.57, 25.92], [-13.12, 5.13, 24.86], [-9.23, 1.03, 24.51], [-10.36, 6.31, 23.65], [-11.58, 3.99, 22.84], [-11.01, 1.39, 22.49], [-12.53, 5.99, 21.49], [-10.03, 7.06, 21.01], [-12.13, 3.17, 20.32], [-14.04, 7.23, 33.25], [-14.81, 2.03, 32.84], [-0.15, 6.7, 31.89], [-12.49, 2.58, 31.53], [-13.69, 0.27, 30.61], [-14.89, 5.6, 29.8], [-14.25, 3.03, 29.43], [-15.87, 7.59, 28.34], [-13.28, 1.02, 28.0], [-15.3, 4.85, 27.13], [-14.09, 7.15, 26.27], [-14.74, 2.1, 25.92], [-0.2, 6.7, 24.8], [-12.47, 2.54, 24.53], [-13.69, 0.23, 23.65], [-14.89, 5.57, 22.8], [-14.24, 2.93, 22.53], [-15.86, 7.55, 21.26], [-13.23, 0.81, 21.0], [-14.98, 4.73, 20.23], [-1.09, 1.12, 33.25], [-1.86, 3.56, 32.84], [-3.39, 0.59, 31.89], [-15.73, 4.1, 31.53], [-0.74, 1.8, 30.61], [-1.94, 7.13, 29.8], [-1.29, 4.55, 29.43], [-2.92, 1.48, 28.34], [-0.33, 2.55, 28.0], [-2.35, 6.38, 27.13], [-1.14, 1.04, 26.27], [-1.79, 3.63, 25.92], [-3.4, 0.61, 24.81], [-15.74, 4.09, 24.5], [-0.77, 1.81, 23.56], [-2.01, 7.21, 22.62], [-1.32, 4.58, 22.41], [-2.94, 1.73, 21.15], [-0.33, 2.48, 20.95], [-2.57, 6.74, 19.71], [-4.33, 2.65, 33.25], [-5.09, 5.08, 32.84], [-6.63, 2.12, 31.89], [-2.78, 5.63, 31.53], [-3.97, 3.33, 30.61], [-5.18, 1.02, 29.8], [-4.53, 6.08, 29.43], [-6.16, 3.01, 28.34], [-3.56, 4.08, 28.0], [-5.59, 0.27, 27.13], [-4.38, 2.57, 26.27], [-5.03, 5.15, 25.92], [-6.65, 2.12, 24.82], [-2.78, 5.66, 24.45], [-3.97, 3.39, 23.56], [-5.14, 1.08, 22.76], [-4.55, 6.15, 22.36], [-6.25, 3.06, 21.46], [-3.77, 4.3, 20.59], [-5.66, 0.41, 20.14], [-7.56, 4.17, 33.25], [-8.33, 6.61, 32.84], [-9.87, 3.64, 31.89], [-6.02, 7.16, 31.53], [-7.21, 4.85, 30.61], [-8.42, 2.55, 29.8], [-7.77, 7.61, 29.43], [-9.39, 4.54, 28.34], [-6.8, 5.6, 28.0], [-8.83, 1.8, 27.13], [-7.62, 4.1, 26.27], [-8.27, 6.68, 25.92], [-9.89, 3.6, 24.9], [-5.98, 7.17, 24.49], [-7.27, 4.89, 23.6], [-8.51, 2.56, 22.77], [-7.73, 7.62, 22.44], [-9.37, 4.52, 21.17], [-6.76, 5.58, 20.87], [-8.8, 1.67, 20.1]], "relaxed_positions_A": [[-10.79, 5.87, 7.07], [-8.09, 3.68, 7.07], [-6.74, 0.95, 7.4], [-9.44, 0.96, 7.4], [-8.1, 6.4, 8.01], [-10.8, 3.14, 8.01], [-8.09, 1.9, 9.79], [-10.79, 0.01, 9.79], [-9.44, 4.76, 9.69], [-6.74, 4.78, 9.69], [-10.8, 2.85, 10.97], [-8.1, 6.69, 10.97], [-10.79, 5.72, 12.33], [-8.1, 3.82, 12.33], [-6.75, 0.95, 12.33], [-9.44, 0.95, 12.33], [-8.1, 6.68, 13.68], [-10.79, 2.86, 13.68], [-8.09, 1.97, 15.03], [-10.73, 7.5, 15.11], [-9.39, 4.72, 15.07], [-6.68, 4.78, 15.06], [-10.94, 2.79, 16.23], [-8.01, 6.65, 16.49], [-10.86, 6.2, 18.31], [-7.85, 4.0, 17.79], [-6.8, 1.08, 17.8], [-9.49, 0.99, 17.54], [-8.09, 6.78, 19.37], [-10.31, 3.35, 18.67], [-5.39, 5.87, 7.07], [-2.7, 3.68, 7.07], [-1.35, 0.95, 7.4], [-4.05, 0.96, 7.4], [-2.7, 6.4, 8.01], [-5.4, 3.14, 8.01], [-2.69, 1.9, 9.79], [-5.39, 0.01, 9.79], [-4.04, 4.76, 9.69], [-1.34, 4.78, 9.69], [-5.4, 2.85, 10.97], [-2.7, 6.69, 10.97], [-5.4, 5.72, 12.33], [-2.7, 3.82, 12.33], [-1.35, 0.95, 12.33], [-4.05, 0.95, 12.33], [-2.7, 6.68, 13.68], [-5.4, 2.86, 13.68], [-2.74, 1.82, 14.95], [-5.43, 7.57, 15.11], [-3.99, 4.73, 15.0], [-1.31, 4.85, 15.01], [-5.32, 2.77, 16.33], [-2.77, 6.6, 16.59], [-5.34, 5.79, 17.96], [-2.82, 3.58, 17.57], [-1.16, 1.18, 18.9], [-3.98, 0.8, 18.05], [-1.34, 4.31, 19.68], [-5.23, 3.0, 19.08], [-16.19, 5.87, 7.07], [-13.49, 3.68, 7.07], [-12.14, 0.95, 7.4], [-14.84, 0.96, 7.4], [-13.5, 6.4, 8.01], [-0.0, 3.14, 8.01], [-13.49, 1.9, 9.79], [-16.18, 0.01, 9.79], [-14.84, 4.76, 9.69], [-12.14, 4.78, 9.69], [-0.0, 2.85, 10.97], [-13.49, 6.69, 10.97], [0.0, 5.72, 12.33], [-13.49, 3.82, 12.33], [-12.14, 0.95, 12.33], [-14.84, 0.95, 12.33], [-13.49, 6.68, 13.68], [0.0, 2.86, 13.68], [-13.45, 1.8, 15.0], [-16.17, 0.03, 14.84], [-14.81, 4.72, 15.06], [-12.08, 4.81, 14.9], [-0.33, 2.79, 16.46], [-13.28, 6.69, 16.43], [-0.13, 5.92, 17.51], [-13.35, 3.98, 17.42], [-12.28, 1.24, 17.96], [-15.03, 0.85, 17.29], [-13.8, 6.75, 19.11], [-14.55, 2.17, 19.55], [-10.81, 5.68, 33.28], [-11.58, 0.48, 32.87], [-13.12, 5.15, 31.93], [-9.27, 1.03, 31.57], [-10.46, 6.36, 30.64], [-11.67, 4.06, 29.84], [-11.02, 1.48, 29.46], [-12.64, 6.04, 28.37], [-10.05, 7.11, 28.04], [-12.08, 3.3, 27.17], [-10.87, 5.6, 26.3], [-11.52, 0.55, 25.95], [-13.13, 5.12, 24.86], [-9.24, 1.01, 24.53], [-10.4, 6.31, 23.68], [-11.59, 3.97, 22.83], [-11.02, 1.39, 22.49], [-12.53, 5.97, 21.47], [-10.03, 7.06, 21.01], [-12.13, 3.14, 20.33], [-14.05, 7.2, 33.28], [-14.82, 2.01, 32.87], [-0.16, 6.68, 31.93], [-12.5, 2.56, 31.57], [-13.7, 0.25, 30.64], [-14.9, 5.58, 29.84], [-14.26, 3.01, 29.46], [-15.88, 7.57, 28.37], [-13.29, 1.0, 28.04], [-15.32, 4.83, 27.17], [-14.1, 7.13, 26.3], [-14.76, 2.08, 25.95], [-0.2, 6.67, 24.81], [-12.49, 2.53, 24.55], [-13.72, 0.22, 23.67], [-14.91, 5.55, 22.79], [-14.26, 2.91, 22.52], [-15.85, 7.53, 21.22], [-13.26, 0.78, 21.01], [-15.0, 4.69, 20.24], [-1.1, 1.1, 33.28], [-1.87, 3.54, 32.87], [-3.4, 0.57, 31.93], [-15.74, 4.08, 31.57], [-0.75, 1.78, 30.64], [-1.95, 7.11, 29.84], [-1.3, 4.53, 29.46], [-2.93, 1.46, 28.37], [-0.34, 2.53, 28.04], [-2.36, 6.35, 27.17], [-1.15, 1.02, 26.3], [-1.8, 3.6, 25.95], [-3.41, 0.58, 24.84], [-15.75, 4.07, 24.51], [-0.78, 1.79, 23.59], [-2.0, 7.19, 22.64], [-1.34, 4.55, 22.41], [-2.97, 1.7, 21.13], [-0.36, 2.44, 20.95], [-2.57, 6.7, 19.71], [-4.34, 2.62, 33.28], [-5.11, 5.06, 32.87], [-6.64, 2.1, 31.93], [-2.79, 5.61, 31.57], [-3.99, 3.3, 30.64], [-5.19, 1.0, 29.84], [-4.54, 6.06, 29.46], [-6.17, 2.99, 28.37], [-3.58, 4.06, 28.04], [-5.6, 0.25, 27.17], [-4.39, 2.55, 26.3], [-5.04, 5.13, 25.95], [-6.65, 2.1, 24.84], [-2.78, 5.63, 24.46], [-3.98, 3.35, 23.6], [-5.15, 1.04, 22.78], [-4.55, 6.13, 22.38], [-6.24, 3.04, 21.5], [-3.77, 4.26, 20.65], [-5.66, 0.4, 20.15], [-7.58, 4.15, 33.28], [-8.34, 6.59, 32.87], [-9.88, 3.62, 31.93], [-6.03, 7.14, 31.57], [-7.22, 4.83, 30.64], [-8.43, 2.53, 29.84], [-7.78, 7.59, 29.46], [-9.41, 4.51, 28.37], [-6.81, 5.58, 28.04], [-8.84, 1.77, 27.17], [-7.63, 4.08, 26.3], [-8.28, 6.66, 25.95], [-9.89, 3.58, 24.9], [-6.0, 7.14, 24.51], [-7.26, 4.86, 23.63], [-8.51, 2.53, 22.77], [-7.75, 7.59, 22.47], [-9.39, 4.53, 21.2], [-6.77, 5.57, 20.92], [-8.76, 1.69, 20.11]], "largest_force_eV_per_A": 0.027}, "notes_on_the_results": {"warnings": ["The joined cell has rearranged, moving an atom of Pt in YPt₂ by 2.8 Å, and another search could end elsewhere.", "The crystals have begun to react or mix, and the values include that. These atoms have lost at least half of their shortest bonds to their own crystal, and are bonded to the other: 1 Pt of YPt₂ (from Pt to Si)."]}, "run_times": ["structure search with the learned potential PET-MAD and D3 (190 atoms): 832 s on 16 vCPUs (AMD EPYC).", "r²SCAN+rVV10 relaxation of a slab in our DFT code, 7 runs (90 to 190 atoms): 66 to 1,444 s each on 16 vCPUs (AMD EPYC, Intel Xeon).", "r²SCAN+rVV10 single point of a slab in our DFT code, 7 runs (90 to 190 atoms): 58 to 725 s each on 16 vCPUs (AMD EPYC)."]}